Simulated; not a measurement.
{"material": "PdSi on AlN(10-10)", "family": "contacts to nitride semiconductors", "design": {"semiconductor": "AlN", "face": "(10-10)", "contact": "PdSi"}, "name": "PdSi on AlN(10-10)", "semiconductor": "AlN", "semiconductor_face": "(10-10)", "contact": "PdSi", "contact_structure": "MnP type", "contact_space_group": "Pnma", "spin": "none, so any magnetic order is left out", "terminating_element": null, "segregated_element": null, "method": "Periodic cells of alternating semiconductor and contact, each with two interfaces and its own orientation of the contact, which takes the strain. The learned potential PET-MAD chose each cell's endings and arrangement. Our DFT code then relaxed all but the semiconductor's middle in r²SCAN (PAW, 480 eV). A barrier joins r²SCAN's Fermi level to the bulk's HSE06 band edges through the electrostatic potential in that middle, with spin–orbit coupling in the valence edge. It and the interface energy are means of the cell's two interfaces. The interface energy is against the bulk semiconductor and the strained contact, whose strain energy is the learned potential's, at the chemical potentials given, which are in the middle of any range that is left free, and against the pure element for any added atoms. That with no reservoir has each cell at the potentials that favour it least, of those that the two crystals allow. A relaxation has settled once its forces are under 0.12 eV/Å and the next step promises under 0.03 eV, or once they are under 0.35 eV/Å and two steps have gained under 0.03 eV.", "check_against_measurements": {"summary": "This method failed its comparison with measurements on such contacts. Against published electron barriers of 13 contacts on GaN and AlN, it was 1.16 eV off (root mean square), though studies of n-type and p-type layers differ by more than that among themselves. Within one study, the difference between two contacts was 1.00 eV off, which is worse than the 0.42 eV of predicting none. AlGaN₂, BN, most compounds and interface energies are unchecked. That comparison came before the search was made to favour stoichiometric faces, and a rerun of most of its cases was still worse than predicting none. The calculated gaps of GaN and AlN are 3.15 and 5.61 eV, against a measured 3.43 (Liu et al., MRS Proceedings) and 6.02 (Physical Review B 82, 075208, 2010). So these values are this method's, and aren't known to be a real contact's.", "properties": {}}, "notes": ["every interface is clean and at 0 K; the search lets the outer 3 to 4 Å of each crystal mix, which for a reactive metal can take up most or all of the contact, as that may be only 11 Å thick", "the search is short and can miss the lowest arrangement, and the barriers have no image lowering or band bending", "the k-mesh is shifted to leave out the zone's centre, so states at a band's very edge aren't sampled; a negative barrier means that the Fermi level lies in the band, and its size is rough", "VASP supplied the band edges' small steps from the k-mesh to the true extrema, and the spin–orbit shift", "in choosing the cells, any more or less N than a stoichiometric face has was priced at whichever end of the semiconductor's range of chemical potentials favours it least"], "electron_barrier_eV": 2.55, "hole_barrier_eV": 3.05, "hse06_band_gap_eV": 5.61, "interface_energy_J_per_m2": 1.91, "interface_energy_with_no_reservoir_J_per_m2": 1.98, "values_are": "means over the cells", "cells_without_a_result": 0, "barrier_standard_error_eV": 0.28, "barrier_standard_error_is": "from the difference between a cell's two interfaces", "chemical_potentials_against_the_elements_eV": {"Al": -1.63, "N": -1.63, "Pd": -0.51, "Si": -0.51}, "cells": [{"contact_face": "(100)", "contact_strains_percent": [1.4, -4.0], "area_angstrom2": 61.8, "formula": "Al72N72Pd30Si29", "electron_barrier_eV": 2.7, "hole_barrier_eV": 2.91, "interface_energy_J_per_m2": 1.94, "rough_electron_barriers_at_the_semiconductors_upper_and_lower_faces_from_the_field_in_its_middle_eV": [2.53, 2.86], "k_mesh": [4, 4, 1], "largest_force_eV_per_angstrom": 0.114, "relaxation_settled": true, "thickest_mixed_layer_angstrom": 0.0, "contact_atoms": 59, "contact_atoms_over_3.6_angstrom_from_the_semiconductors": 40, "structure_from_the_learned_potential": {"lattice_angstrom": [[6.212, 0.0, 0.0], [0.0, 9.947, 0.0], [-0.156, 1.679, 38.75]], "species": ["Si", "Si", "Si", "Si", "Si", "Si", "Pd", "Pd", "Pd", "Pd", "Pd", "Pd", "Si", "Si", "N", "Al", "Al", "Al", "Al", "N", "N", "N", "Al", "N", "N", "N", "N", "Al", "Al", "Al", "N", "Al", "Al", "Al", "N", "N", "Al", "N", "N", "N", "N", "N", "Al", "Al", "Al", "Al", "Al", "N", "Al", "N", "Al", "N", "Al", "N", "Al", "N", "Al", "N", "Al", "N", "Al", "N", "Al", "N", "Al", "N", "Al", "N", "Al", "N", "Al", "N", "Al", "N", "Al", "N", "Al", "N", "Al", "N", "Al", "N", "Al", "N", "Al", "N", "Al", "N", "Al", "N", "Al", "N", "Al", "N", "Al", "N", "Al", "N", "Al", "N", "Al", "N", "Al", "N", "Al", "N", "Al", "N", "Al", "N", "Al", "N", "Al", "N", "Al", "N", "Al", "N", "Al", "N", "Al", "N", "Al", "N", "Al", "N", "Al", "Al", "Al", "Al", "N", "N", "N", "N", "N", "N", "Al", "Al", "N", "Al", "N", "Al", "Al", "Al", "Al", "N", "N", "Al", "N", "N", "N", "N", "Al", "N", "N", "Al", "Al", "Al", "Si", "Si", "Si", "Pd", "Pd", "Pd", "Pd", "Pd", "Pd", "Si", "Si", "Si", "Si", "Si", "Si", "Pd", "Pd", "Pd", "Pd", "Pd", "Pd", "Si", "Si", "Si", "Si", "Si", "Si", "Pd", "Pd", "Pd", "Pd", "Pd", "Pd", "Si", "Si", "Si", "Si", "Si", "Si", "Pd", "Pd", "Pd", "Pd", "Pd", "Pd"], "cartesian_positions_angstrom": [[1.292, 0.306, -15.563], [1.258, 3.669, -15.467], [1.316, 7.032, -15.413], [4.481, 2.016, -14.515], [4.679, 8.484, -14.464], [4.101, 4.317, -14.402], [2.918, 0.269, -13.722], [5.997, 0.442, -13.74], [2.141, 5.428, -13.631], [0.291, 3.31, -13.373], [4.908, 6.106, -13.29], [0.7, 7.842, -13.282], [2.594, 2.698, -12.969], [3.005, 7.666, -12.857], [3.058, 3.078, -11.283], [3.105, 5.005, -11.238], [0.014, 4.974, -11.206], [3.094, 9.973, -11.191], [0.003, 9.923, -11.165], [6.192, 3.131, -11.146], [3.128, 8.071, -11.145], [0.029, 8.086, -11.122], [4.656, 2.504, -10.371], [4.644, 0.615, -10.348], [4.65, 5.571, -10.332], [1.567, 5.576, -10.32], [1.552, 0.62, -10.322], [4.711, 7.461, -10.3], [1.494, 2.51, -10.295], [1.538, 7.461, -10.271], [4.637, 3.076, -8.558], [4.656, 4.97, -8.51], [4.655, 9.959, -8.51], [1.556, 4.978, -8.501], [4.663, 8.061, -8.521], [1.554, 3.085, -8.52], [1.553, 9.954, -8.497], [1.566, 8.059, -8.501], [6.209, 5.571, -7.633], [6.207, 0.602, -7.634], [3.109, 5.571, -7.626], [3.105, 0.599, -7.628], [6.198, 2.502, -7.629], [3.104, 2.496, -7.62], [0.002, 7.473, -7.61], [3.117, 7.47, -7.608], [3.107, 0.012, -5.82], [3.108, 8.062, -5.829], [3.107, 4.985, -5.821], [3.106, 3.086, -5.836], [6.211, 0.015, -5.823], [6.212, 8.063, -5.832], [6.211, 4.986, -5.823], [6.209, 3.087, -5.842], [1.553, 7.475, -4.931], [1.553, 5.576, -4.931], [1.553, 2.501, -4.931], [1.553, 0.602, -4.931], [4.659, 7.475, -4.931], [4.659, 5.576, -4.931], [4.659, 2.501, -4.931], [4.659, 0.602, -4.931], [4.659, 0.014, -3.138], [4.659, 8.062, -3.138], [4.659, 4.988, -3.138], [4.659, 3.089, -3.138], [1.553, 0.014, -3.138], [1.553, 8.062, -3.138], [1.553, 4.988, -3.138], [1.553, 3.089, -3.138], [3.106, 7.475, -2.242], [3.106, 5.576, -2.242], [3.106, 2.501, -2.242], [3.106, 0.602, -2.242], [6.212, 7.475, -2.242], [6.212, 5.576, -2.242], [6.212, 2.501, -2.242], [6.212, 0.602, -2.242], [6.212, 0.014, -0.448], [6.212, 8.062, -0.448], [6.212, 4.988, -0.448], [6.212, 3.089, -0.448], [3.106, 0.014, -0.448], [3.106, 8.062, -0.448], [3.106, 4.988, -0.448], [3.106, 3.089, -0.448], [4.659, 7.475, 0.448], [4.659, 5.576, 0.448], [4.659, 2.501, 0.448], [4.659, 0.602, 0.448], [1.553, 7.475, 0.448], [1.553, 5.576, 0.448], [1.553, 2.501, 0.448], [1.553, 0.602, 0.448], [1.553, 0.014, 2.242], [1.553, 8.062, 2.242], [1.553, 4.988, 2.242], [1.553, 3.089, 2.242], [4.659, 0.014, 2.242], [4.659, 8.062, 2.242], [4.659, 4.988, 2.242], [4.659, 3.089, 2.242], [6.212, 7.475, 3.138], [6.212, 5.576, 3.138], [6.212, 2.501, 3.138], [6.212, 0.602, 3.138], [3.106, 7.475, 3.138], [3.106, 5.576, 3.138], [3.106, 2.501, 3.138], [3.106, 0.602, 3.138], [3.106, 0.014, 4.931], [3.106, 8.062, 4.931], [3.106, 4.988, 4.931], [3.106, 3.089, 4.931], [6.212, 0.014, 4.931], [6.212, 8.062, 4.931], [6.212, 4.988, 4.931], [6.212, 3.089, 4.931], [1.554, 7.478, 5.827], [1.55, 5.58, 5.832], [1.554, 2.498, 5.817], [1.554, 0.599, 5.842], [4.659, 7.477, 5.824], [4.66, 5.578, 5.828], [4.659, 2.497, 5.819], [4.657, 0.6, 5.838], [4.661, 4.982, 7.595], [1.546, 4.988, 7.601], [4.659, 9.954, 7.619], [1.556, 9.956, 7.624], [1.556, 3.087, 7.625], [4.658, 3.084, 7.631], [4.663, 8.059, 7.638], [1.558, 8.058, 7.65], [3.109, 5.588, 8.482], [6.201, 5.573, 8.524], [0.007, 2.49, 8.499], [3.102, 2.473, 8.498], [6.206, 0.594, 8.525], [6.212, 7.469, 8.518], [3.112, 0.581, 8.545], [3.118, 7.486, 8.533], [3.092, 4.97, 10.209], [6.204, 4.978, 10.29], [0.032, 9.949, 10.301], [0.016, 3.103, 10.314], [3.094, 3.087, 10.318], [3.084, 9.956, 10.349], [6.209, 8.049, 10.352], [3.146, 8.063, 10.396], [1.566, 5.63, 11.08], [1.546, 0.606, 11.166], [4.672, 2.527, 11.163], [4.659, 0.626, 11.199], [4.613, 5.538, 11.208], [1.54, 2.451, 11.24], [1.558, 7.55, 11.263], [4.69, 7.474, 11.314], [1.858, 5.33, 12.786], [4.206, 4.733, 12.786], [5.004, 0.45, 12.917], [1.156, 0.417, 13.417], [5.238, 2.718, 13.647], [1.796, 3.217, 13.758], [5.365, 8.219, 13.761], [1.834, 7.473, 13.859], [6.088, 5.412, 14.117], [3.301, 9.231, 14.473], [3.901, 6.448, 14.571], [3.316, 1.707, 14.652], [0.393, 0.344, 15.615], [0.338, 3.662, 15.695], [0.36, 7.096, 15.777], [2.624, 3.56, 16.594], [2.653, 7.037, 16.655], [2.668, 0.357, 16.703], [5.005, 5.398, 16.693], [5.018, 8.75, 16.62], [5.04, 1.974, 16.546], [1.18, 5.306, 17.566], [1.133, 8.687, 17.652], [1.125, 1.987, 17.598], [4.259, 3.669, 18.412], [4.251, 7.011, 18.495], [4.288, 0.371, 18.526], [1.942, 3.682, 19.428], [1.911, 7.011, 19.484], [1.94, 0.365, 19.49], [5.777, 5.328, 19.449], [5.766, 8.643, 19.503], [5.794, 2.05, 19.459], [3.423, 5.348, 20.417], [3.438, 8.646, 20.516], [3.463, 2.04, 20.428], [0.379, 3.702, 21.306], [0.329, 7.006, 21.387], [0.39, 0.36, 21.353], [2.668, 3.663, 22.291], [2.678, 6.966, 22.313], [2.746, 0.351, 22.335], [5.018, 5.311, 22.232], [5.093, 8.712, 22.321], [5.061, 2.053, 22.252]]}, "structure_relaxed_in_r2scan": {"lattice_angstrom": [[6.212, 0.0, 0.0], [0.0, 9.947, 0.0], [-0.151, 1.786, 38.767]], "species": ["Si", "Si", "Si", "Si", "Si", "Si", "Pd", "Pd", "Pd", "Pd", "Pd", "Pd", "Si", "Si", "N", "Al", "Al", "Al", "Al", "N", "N", "N", "Al", "N", "N", "N", "N", "Al", "Al", "Al", "N", "Al", "Al", "Al", "N", "N", "Al", "N", "N", "N", "N", "N", "Al", "Al", "Al", "Al", "Al", "N", "Al", "N", "Al", "N", "Al", "N", "Al", "N", "Al", "N", "Al", "N", "Al", "N", "Al", "N", "Al", "N", "Al", "N", "Al", "N", "Al", "N", "Al", "N", "Al", "N", "Al", "N", "Al", "N", "Al", "N", "Al", "N", "Al", "N", "Al", "N", "Al", "N", "Al", "N", "Al", "N", "Al", "N", "Al", "N", "Al", "N", "Al", "N", "Al", "N", "Al", "N", "Al", "N", "Al", "N", "Al", "N", "Al", "N", "Al", "N", "Al", "N", "Al", "N", "Al", "N", "Al", "N", "Al", "N", "Al", "Al", "Al", "Al", "N", "N", "N", "N", "N", "N", "Al", "Al", "N", "Al", "N", "Al", "Al", "Al", "Al", "N", "N", "Al", "N", "N", "N", "N", "Al", "N", "N", "Al", "Al", "Al", "Si", "Si", "Si", "Pd", "Pd", "Pd", "Pd", "Pd", "Pd", "Si", "Si", "Si", "Si", "Si", "Si", "Pd", "Pd", "Pd", "Pd", "Pd", "Pd", "Si", "Si", "Si", "Si", "Si", "Si", "Pd", "Pd", "Pd", "Pd", "Pd", "Pd", "Si", "Si", "Si", "Si", "Si", "Si", "Pd", "Pd", "Pd", "Pd", "Pd", "Pd"], "cartesian_positions_angstrom": [[1.326, 0.189, -15.516], [1.315, 3.59, -15.469], [1.333, 7.021, -15.395], [4.475, 2.041, -14.495], [4.678, 8.524, -14.502], [4.098, 4.363, -14.38], [2.944, 0.315, -13.67], [5.998, 0.471, -13.74], [2.176, 5.474, -13.572], [0.319, 3.297, -13.388], [4.926, 6.197, -13.335], [0.721, 7.904, -13.329], [2.632, 2.771, -12.967], [3.013, 7.722, -12.858], [3.062, 3.101, -11.256], [3.089, 5.027, -11.237], [0.014, 4.998, -11.237], [3.098, 9.99, -11.195], [-0.002, 9.936, -11.237], [6.196, 3.162, -11.128], [3.133, 8.084, -11.126], [0.025, 8.096, -11.1], [4.663, 2.511, -10.377], [4.652, 0.625, -10.331], [4.646, 5.586, -10.326], [1.557, 5.594, -10.296], [1.544, 0.625, -10.318], [4.713, 7.471, -10.304], [1.494, 2.513, -10.311], [1.536, 7.473, -10.282], [4.638, 3.084, -8.546], [4.656, 4.977, -8.53], [4.658, 9.964, -8.53], [1.551, 4.983, -8.515], [4.661, 8.066, -8.506], [1.553, 3.089, -8.513], [1.548, 9.962, -8.521], [1.565, 8.068, -8.491], [6.206, 5.574, -7.624], [6.207, 0.607, -7.626], [3.108, 5.574, -7.621], [3.105, 0.602, -7.625], [6.198, 2.506, -7.637], [3.103, 2.498, -7.628], [0.002, 7.477, -7.618], [3.114, 7.474, -7.615], [3.106, 0.014, -5.833], [3.108, 8.063, -5.82], [3.107, 4.985, -5.832], [3.106, 3.087, -5.828], [6.211, 0.016, -5.834], [6.212, 8.064, -5.822], [6.21, 4.986, -5.832], [6.209, 3.088, -5.833], [1.553, 7.475, -4.931], [1.553, 5.576, -4.931], [1.553, 2.501, -4.931], [1.553, 0.602, -4.931], [4.659, 7.475, -4.931], [4.659, 5.576, -4.931], [4.659, 2.501, -4.931], [4.659, 0.602, -4.931], [4.659, 0.014, -3.138], [4.659, 8.062, -3.138], [4.659, 4.988, -3.138], [4.659, 3.089, -3.138], [1.553, 0.014, -3.138], [1.553, 8.062, -3.138], [1.553, 4.988, -3.138], [1.553, 3.089, -3.138], [3.106, 7.475, -2.242], [3.106, 5.576, -2.242], [3.106, 2.501, -2.242], [3.106, 0.602, -2.242], [6.212, 7.475, -2.242], [6.212, 5.576, -2.242], [6.212, 2.501, -2.242], [6.212, 0.602, -2.242], [6.212, 0.014, -0.448], [6.212, 8.062, -0.448], [6.212, 4.988, -0.448], [6.212, 3.089, -0.448], [3.106, 0.014, -0.448], [3.106, 8.062, -0.448], [3.106, 4.988, -0.448], [3.106, 3.089, -0.448], [4.659, 7.475, 0.448], [4.659, 5.576, 0.448], [4.659, 2.501, 0.448], [4.659, 0.602, 0.448], [1.553, 7.475, 0.448], [1.553, 5.576, 0.448], [1.553, 2.501, 0.448], [1.553, 0.602, 0.448], [1.553, 0.014, 2.242], [1.553, 8.062, 2.242], [1.553, 4.988, 2.242], [1.553, 3.089, 2.242], [4.659, 0.014, 2.242], [4.659, 8.062, 2.242], [4.659, 4.988, 2.242], [4.659, 3.089, 2.242], [6.212, 7.475, 3.138], [6.212, 5.576, 3.138], [6.212, 2.501, 3.138], [6.212, 0.602, 3.138], [3.106, 7.475, 3.138], [3.106, 5.576, 3.138], [3.106, 2.501, 3.138], [3.106, 0.602, 3.138], [3.106, 0.014, 4.931], [3.106, 8.062, 4.931], [3.106, 4.988, 4.931], [3.106, 3.089, 4.931], [6.212, 0.014, 4.931], [6.212, 8.062, 4.931], [6.212, 4.988, 4.931], [6.212, 3.089, 4.931], [1.553, 7.476, 5.839], [1.549, 5.576, 5.826], [1.553, 2.496, 5.828], [1.553, 0.596, 5.834], [4.659, 7.473, 5.833], [4.66, 5.574, 5.82], [4.658, 2.496, 5.83], [4.658, 0.598, 5.826], [4.654, 4.978, 7.604], [1.536, 4.984, 7.613], [4.654, 9.95, 7.621], [1.549, 9.953, 7.634], [1.551, 3.083, 7.62], [4.655, 3.079, 7.626], [4.659, 8.054, 7.629], [1.552, 8.054, 7.645], [3.102, 5.58, 8.474], [6.19, 5.566, 8.522], [0.004, 2.487, 8.523], [3.097, 2.471, 8.518], [6.196, 0.591, 8.513], [6.204, 7.464, 8.542], [3.11, 0.58, 8.525], [3.114, 7.48, 8.55], [3.07, 4.958, 10.215], [6.179, 4.97, 10.312], [0.013, 9.939, 10.308], [0.014, 3.097, 10.312], [3.091, 3.078, 10.31], [3.077, 9.948, 10.344], [6.195, 8.045, 10.344], [3.147, 8.061, 10.366], [1.545, 5.634, 11.054], [1.534, 0.604, 11.116], [4.671, 2.523, 11.186], [4.644, 0.624, 11.189], [4.577, 5.52, 11.213], [1.542, 2.443, 11.277], [1.562, 7.561, 11.269], [4.678, 7.472, 11.354], [1.831, 5.412, 12.783], [4.208, 4.706, 12.818], [4.992, 0.436, 12.922], [1.144, 0.438, 13.39], [5.291, 2.72, 13.645], [1.877, 3.284, 13.726], [5.323, 8.187, 13.764], [1.821, 7.533, 13.815], [6.08, 5.409, 14.119], [3.281, 9.257, 14.479], [3.86, 6.406, 14.548], [3.334, 1.693, 14.624], [0.435, 0.419, 15.6], [0.396, 3.68, 15.662], [0.369, 7.148, 15.75], [2.636, 3.658, 16.595], [2.677, 7.092, 16.61], [2.694, 0.42, 16.702], [5.084, 5.425, 16.735], [5.077, 8.808, 16.629], [5.08, 2.049, 16.549], [1.229, 5.379, 17.605], [1.187, 8.731, 17.665], [1.189, 2.068, 17.632], [4.294, 3.709, 18.412], [4.29, 7.087, 18.457], [4.322, 0.427, 18.501], [1.974, 3.758, 19.471], [1.95, 7.027, 19.496], [2.005, 0.419, 19.475], [5.785, 5.386, 19.483], [5.804, 8.713, 19.507], [5.815, 2.089, 19.458], [3.464, 5.406, 20.482], [3.475, 8.663, 20.536], [3.49, 2.116, 20.474], [0.372, 3.756, 21.312], [0.323, 7.053, 21.357], [0.392, 0.399, 21.329], [2.691, 3.692, 22.344], [2.667, 7.053, 22.354], [2.761, 0.382, 22.294], [5.036, 5.396, 22.316], [5.122, 8.745, 22.389], [5.12, 2.087, 22.275]]}}, {"contact_face": "(100)", "contact_strains_percent": [3.4, -5.8], "area_angstrom2": 61.8, "formula": "Al72N72Pd32Si31", "electron_barrier_eV": 2.41, "hole_barrier_eV": 3.2, "interface_energy_J_per_m2": 1.88, "rough_electron_barriers_at_the_semiconductors_upper_and_lower_faces_from_the_field_in_its_middle_eV": [1.86, 2.95], "k_mesh": [4, 4, 1], "largest_force_eV_per_angstrom": 0.083, "relaxation_settled": true, "thickest_mixed_layer_angstrom": 0.0, "contact_atoms": 63, "contact_atoms_over_3.6_angstrom_from_the_semiconductors": 45, "structure_from_the_learned_potential": {"lattice_angstrom": [[3.106, 4.974, 0.0], [-9.318, 4.974, 0.0], [-2.414, -1.817, 39.691]], "species": ["Si", "Si", "Si", "Si", "Si", "Si", "Pd", "Pd", "Pd", "Pd", "Pd", "Pd", "Si", "Si", "Al", "Al", "Al", "N", "Al", "N", "N", "N", "N", "N", "N", "Al", "N", "Al", "Al", "Al", "Al", "Al", "N", "Al", "N", "Al", "N", "N", "N", "N", "N", "N", "Al", "Al", "Al", "Al", "Al", "N", "Al", "N", "Al", "N", "Al", "N", "Al", "N", "Al", "N", "Al", "N", "Al", "N", "Al", "N", "Al", "N", "Al", "N", "Al", "N", "Al", "N", "Al", "N", "Al", "N", "Al", "N", "Al", "N", "Al", "N", "Al", "N", "Al", "N", "Al", "N", "Al", "N", "Al", "N", "Al", "N", "Al", "N", "Al", "N", "Al", "N", "Al", "N", "Al", "N", "Al", "N", "Al", "N", "Al", "N", "Al", "N", "Al", "N", "Al", "N", "Al", "N", "Al", "N", "Al", "N", "Al", "N", "Al", "N", "Al", "Al", "Al", "Al", "N", "N", "N", "N", "Al", "N", "N", "Al", "Al", "Al", "N", "N", "Al", "N", "Al", "Al", "N", "N", "N", "Al", "N", "N", "Al", "N", "Al", "Al", "Al", "N", "Si", "Si", "Si", "Si", "Pd", "Pd", "Pd", "Si", "Pd", "Pd", "Pd", "Pd", "Pd", "Si", "Si", "Si", "Si", "Si", "Si", "Pd", "Pd", "Pd", "Pd", "Pd", "Pd", "Si", "Si", "Si", "Si", "Si", "Si", "Pd", "Pd", "Pd", "Pd", "Pd", "Pd", "Si", "Si", "Si", "Si", "Si", "Si", "Pd", "Pd", "Pd", "Pd", "Pd", "Pd"], "cartesian_positions_angstrom": [[1.476, 5.85, -15.446], [-4.737, 9.026, -15.421], [-1.387, 7.405, -15.369], [-1.599, 3.95, -14.57], [-7.824, 7.373, -14.47], [-4.374, 5.809, -14.349], [-6.473, 5.12, -13.695], [0.094, 0.518, -13.724], [0.543, 4.479, -13.75], [-2.15, 5.996, -13.593], [-5.597, 7.8, -13.468], [-2.673, 2.184, -13.34], [-3.195, 7.935, -12.817], [-0.393, 2.529, -12.748], [-3.065, 4.946, -11.248], [-0.008, 5.027, -11.258], [-6.223, 9.892, -11.221], [-3.098, 3.096, -11.205], [-6.218, 5.087, -11.182], [-6.201, 8.036, -11.202], [-0.06, 3.081, -11.132], [-3.106, 8.139, -11.092], [-4.619, 5.592, -10.365], [-1.544, 5.579, -10.336], [-7.793, 5.589, -10.324], [-1.514, 7.471, -10.325], [1.54, 5.553, -10.328], [-7.752, 7.47, -10.331], [-4.684, 7.481, -10.288], [-1.627, 2.476, -10.249], [-4.645, 4.982, -8.526], [-1.551, 4.984, -8.512], [-4.652, 3.086, -8.532], [-7.773, 4.985, -8.508], [1.548, 3.076, -8.535], [1.547, 4.968, -8.507], [-4.661, 8.061, -8.51], [-1.561, 3.086, -8.496], [-6.206, 5.572, -7.644], [-3.103, 5.578, -7.634], [-0.002, 5.573, -7.627], [-0.008, 0.596, -7.627], [-3.102, 7.477, -7.62], [-6.216, 7.472, -7.618], [-0.0, 2.494, -7.614], [-3.114, 2.499, -7.603], [-3.106, 4.99, -5.826], [-3.108, 3.092, -5.827], [-0.0, 4.985, -5.822], [0.001, 3.088, -5.833], [-6.21, 4.988, -5.829], [-3.104, 8.063, -5.835], [-0.001, 0.012, -5.822], [-6.214, 8.06, -5.834], [-4.659, 2.501, -4.931], [-1.553, 5.576, -4.931], [-1.553, 2.501, -4.931], [1.553, 5.576, -4.931], [-4.659, 7.475, -4.931], [-4.659, 5.576, -4.931], [1.553, 2.501, -4.931], [-7.765, 5.576, -4.931], [-1.553, 4.988, -3.138], [-1.553, 3.089, -3.138], [1.553, 4.988, -3.138], [1.553, 3.089, -3.138], [-4.659, 4.988, -3.138], [-4.659, 3.089, -3.138], [-7.765, 4.988, -3.138], [-4.659, 8.062, -3.138], [-3.106, 2.501, -2.242], [0.0, 5.576, -2.242], [0.0, 2.501, -2.242], [0.0, 0.602, -2.242], [-3.106, 7.475, -2.242], [-3.106, 5.576, -2.242], [-6.212, 7.475, -2.242], [-6.212, 5.576, -2.242], [0.0, 4.988, -0.448], [0.0, 3.089, -0.448], [0.0, 0.014, -0.448], [-6.212, 8.062, -0.448], [-3.106, 4.988, -0.448], [-3.106, 3.089, -0.448], [-6.212, 4.988, -0.448], [-3.106, 8.062, -0.448], [-1.553, 2.501, 0.448], [1.553, 5.576, 0.448], [1.553, 2.501, 0.448], [-7.765, 5.576, 0.448], [-4.659, 2.501, 0.448], [-1.553, 5.576, 0.448], [-4.659, 7.475, 0.448], [-4.659, 5.576, 0.448], [1.553, 4.988, 2.242], [1.553, 3.089, 2.242], [-7.765, 4.988, 2.242], [-4.659, 8.062, 2.242], [-1.553, 4.988, 2.242], [-1.553, 3.089, 2.242], [-4.659, 4.988, 2.242], [-4.659, 3.089, 2.242], [0.0, 2.501, 3.138], [0.0, 0.602, 3.138], [-6.212, 7.475, 3.138], [-6.212, 5.576, 3.138], [-3.106, 2.501, 3.138], [0.0, 5.576, 3.138], [-3.106, 7.475, 3.138], [-3.106, 5.576, 3.138], [0.0, 0.014, 4.931], [-6.212, 8.062, 4.931], [-6.212, 4.988, 4.931], [-3.106, 8.062, 4.931], [0.0, 4.988, 4.931], [0.0, 3.089, 4.931], [-3.106, 4.988, 4.931], [-3.106, 3.089, 4.931], [1.551, 2.499, 5.811], [-7.761, 5.576, 5.84], [-4.655, 7.47, 5.811], [-4.659, 5.571, 5.85], [-1.554, 2.507, 5.823], [1.553, 5.583, 5.83], [-4.659, 2.499, 5.819], [-1.56, 5.573, 5.848], [1.557, 4.99, 7.596], [-7.754, 4.977, 7.612], [-4.657, 4.974, 7.629], [-1.569, 4.987, 7.629], [-4.646, 8.055, 7.617], [1.554, 3.092, 7.617], [-4.661, 3.078, 7.632], [-1.556, 3.091, 7.648], [-6.205, 7.457, 8.458], [0.008, 0.611, 8.505], [-0.001, 5.577, 8.505], [-3.104, 7.458, 8.506], [0.01, 2.499, 8.502], [-3.114, 2.503, 8.52], [-6.204, 5.562, 8.558], [-3.125, 5.559, 8.593], [0.016, 4.971, 10.245], [-6.192, 8.078, 10.237], [-6.209, 9.967, 10.261], [-6.19, 4.973, 10.337], [-3.089, 8.053, 10.322], [-3.148, 3.075, 10.356], [0.038, 3.082, 10.351], [-3.152, 4.955, 10.387], [1.564, 5.623, 11.124], [-7.773, 5.6, 11.201], [-4.668, 7.542, 11.192], [-1.541, 5.487, 11.205], [-7.693, 7.516, 11.219], [-1.564, 2.549, 11.24], [-1.577, 7.411, 11.28], [-4.705, 5.604, 11.364], [-7.846, 5.014, 12.878], [-1.067, 4.862, 12.844], [1.342, 5.243, 12.871], [-4.843, 5.915, 13.191], [-6.309, 8.335, 13.231], [-3.518, 7.896, 13.553], [-1.779, 2.755, 13.745], [-4.142, 2.465, 13.76], [-6.888, 6.144, 14.61], [0.744, 3.582, 14.843], [-2.221, 5.498, 14.846], [-4.791, 4.4, 15.048], [-0.368, 0.661, 14.914], [0.149, 5.893, 15.587], [-6.216, 8.349, 15.812], [-3.086, 7.487, 15.941], [-3.024, 4.104, 16.691], [-6.056, 5.78, 16.784], [0.018, 2.362, 16.67], [-1.711, 5.964, 17.636], [-4.774, 7.612, 17.74], [1.406, 4.272, 17.567], [-5.242, 3.74, 17.791], [-8.35, 5.34, 17.551], [-2.21, 2.062, 17.602], [-3.925, 5.606, 18.693], [-7.12, 7.218, 18.613], [-0.849, 3.926, 18.568], [-3.946, 2.289, 19.498], [-7.069, 3.962, 19.578], [-0.836, 0.6, 19.423], [-2.153, 5.386, 20.447], [-5.322, 7.052, 20.525], [0.975, 3.703, 20.426], [-4.802, 4.291, 20.538], [-7.964, 5.95, 20.522], [-1.674, 2.623, 20.426], [-3.065, 7.398, 21.493], [-6.14, 9.067, 21.494], [0.127, 5.719, 21.379], [-2.997, 4.08, 22.324], [-6.146, 5.766, 22.415], [0.1, 2.385, 22.301], [-1.656, 6.007, 23.162], [-4.76, 7.574, 23.405], [1.325, 4.279, 23.244], [-5.256, 3.763, 23.323], [-8.449, 5.338, 23.409], [-2.109, 2.057, 23.208]]}, "structure_relaxed_in_r2scan": {"lattice_angstrom": [[3.106, 4.974, 0.0], [-9.318, 4.974, 0.0], [-2.207, -1.852, 39.681]], "species": ["Si", "Si", "Si", "Si", "Si", "Si", "Pd", "Pd", "Pd", "Pd", "Pd", "Pd", "Si", "Si", "Al", "Al", "Al", "N", "Al", "N", "N", "N", "N", "N", "N", "Al", "N", "Al", "Al", "Al", "Al", "Al", "N", "Al", "N", "Al", "N", "N", "N", "N", "N", "N", "Al", "Al", "Al", "Al", "Al", "N", "Al", "N", "Al", "N", "Al", "N", "Al", "N", "Al", "N", "Al", "N", "Al", "N", "Al", "N", "Al", "N", "Al", "N", "Al", "N", "Al", "N", "Al", "N", "Al", "N", "Al", "N", "Al", "N", "Al", "N", "Al", "N", "Al", "N", "Al", "N", "Al", "N", "Al", "N", "Al", "N", "Al", "N", "Al", "N", "Al", "N", "Al", "N", "Al", "N", "Al", "N", "Al", "N", "Al", "N", "Al", "N", "Al", "N", "Al", "N", "Al", "N", "Al", "N", "Al", "N", "Al", "N", "Al", "N", "Al", "Al", "Al", "Al", "N", "N", "N", "N", "Al", "N", "N", "Al", "Al", "Al", "N", "N", "Al", "N", "Al", "Al", "N", "N", "N", "Al", "N", "N", "Al", "N", "Al", "Al", "Al", "N", "Si", "Si", "Si", "Si", "Pd", "Pd", "Pd", "Si", "Pd", "Pd", "Pd", "Pd", "Pd", "Si", "Si", "Si", "Si", "Si", "Si", "Pd", "Pd", "Pd", "Pd", "Pd", "Pd", "Si", "Si", "Si", "Si", "Si", "Si", "Pd", "Pd", "Pd", "Pd", "Pd", "Pd", "Si", "Si", "Si", "Si", "Si", "Si", "Pd", "Pd", "Pd", "Pd", "Pd", "Pd"], "cartesian_positions_angstrom": [[1.392, 5.907, -15.444], [-4.855, 9.052, -15.413], [-1.561, 7.479, -15.362], [-1.671, 3.986, -14.582], [-7.866, 7.418, -14.472], [-4.402, 5.804, -14.2], [-6.537, 5.148, -13.698], [0.03, 0.561, -13.724], [0.463, 4.525, -13.769], [-2.166, 6.015, -13.577], [-5.612, 7.831, -13.474], [-2.647, 2.215, -13.296], [-3.216, 7.957, -12.825], [-0.344, 2.588, -12.735], [-3.049, 4.973, -11.288], [0.006, 5.038, -11.269], [-6.214, 9.911, -11.232], [-3.087, 3.116, -11.191], [-6.207, 5.105, -11.201], [-6.205, 8.065, -11.147], [-0.053, 3.092, -11.093], [-3.104, 8.152, -11.094], [-4.61, 5.605, -10.362], [-1.531, 5.592, -10.321], [-7.779, 5.598, -10.317], [-1.509, 7.479, -10.338], [1.549, 5.566, -10.317], [-7.745, 7.478, -10.315], [-4.682, 7.492, -10.29], [-1.624, 2.484, -10.249], [-4.64, 4.99, -8.548], [-1.547, 4.989, -8.526], [-4.65, 3.093, -8.527], [-7.766, 4.989, -8.522], [1.548, 3.083, -8.509], [1.551, 4.975, -8.519], [-4.655, 8.067, -8.497], [-1.559, 3.091, -8.481], [-6.2, 5.575, -7.64], [-3.1, 5.581, -7.631], [0.002, 5.576, -7.62], [-0.001, 0.598, -7.623], [-3.096, 7.48, -7.626], [-6.211, 7.476, -7.62], [-0.001, 2.496, -7.614], [-3.114, 2.503, -7.608], [-3.106, 4.991, -5.835], [-3.108, 3.092, -5.818], [-0.0, 4.986, -5.829], [0.001, 3.088, -5.82], [-6.209, 4.988, -5.838], [-3.104, 8.063, -5.826], [-0.0, 0.012, -5.83], [-6.213, 8.06, -5.823], [-4.659, 2.501, -4.931], [-1.553, 5.576, -4.931], [-1.553, 2.501, -4.931], [1.553, 5.576, -4.931], [-4.659, 7.475, -4.931], [-4.659, 5.576, -4.931], [1.553, 2.501, -4.931], [-7.765, 5.576, -4.931], [-1.553, 4.988, -3.138], [-1.553, 3.089, -3.138], [1.553, 4.988, -3.138], [1.553, 3.089, -3.138], [-4.659, 4.988, -3.138], [-4.659, 3.089, -3.138], [-7.765, 4.988, -3.138], [-4.659, 8.062, -3.138], [-3.106, 2.501, -2.242], [0.0, 5.576, -2.242], [0.0, 2.501, -2.242], [0.0, 0.602, -2.242], [-3.106, 7.475, -2.242], [-3.106, 5.576, -2.242], [-6.212, 7.475, -2.242], [-6.212, 5.576, -2.242], [0.0, 4.988, -0.448], [0.0, 3.089, -0.448], [0.0, 0.014, -0.448], [-6.212, 8.062, -0.448], [-3.106, 4.988, -0.448], [-3.106, 3.089, -0.448], [-6.212, 4.988, -0.448], [-3.106, 8.062, -0.448], [-1.553, 2.501, 0.448], [1.553, 5.576, 0.448], [1.553, 2.501, 0.448], [-7.765, 5.576, 0.448], [-4.659, 2.501, 0.448], [-1.553, 5.576, 0.448], [-4.659, 7.475, 0.448], [-4.659, 5.576, 0.448], [1.553, 4.988, 2.242], [1.553, 3.089, 2.242], [-7.765, 4.988, 2.242], [-4.659, 8.062, 2.242], [-1.553, 4.988, 2.242], [-1.553, 3.089, 2.242], [-4.659, 4.988, 2.242], [-4.659, 3.089, 2.242], [0.0, 2.501, 3.138], [0.0, 0.602, 3.138], [-6.212, 7.475, 3.138], [-6.212, 5.576, 3.138], [-3.106, 2.501, 3.138], [0.0, 5.576, 3.138], [-3.106, 7.475, 3.138], [-3.106, 5.576, 3.138], [0.0, 0.014, 4.931], [-6.212, 8.062, 4.931], [-6.212, 4.988, 4.931], [-3.106, 8.062, 4.931], [0.0, 4.988, 4.931], [0.0, 3.089, 4.931], [-3.106, 4.988, 4.931], [-3.106, 3.089, 4.931], [1.548, 2.5, 5.819], [-7.761, 5.576, 5.835], [-4.656, 7.472, 5.817], [-4.659, 5.571, 5.843], [-1.554, 2.509, 5.835], [1.553, 5.583, 5.825], [-4.66, 2.5, 5.827], [-1.56, 5.572, 5.843], [1.552, 4.995, 7.604], [-7.764, 4.983, 7.622], [-4.665, 4.979, 7.636], [-1.576, 4.991, 7.639], [-4.654, 8.059, 7.608], [1.543, 3.095, 7.611], [-4.667, 3.081, 7.628], [-1.56, 3.094, 7.649], [-6.216, 7.465, 8.469], [-0.0, 0.618, 8.503], [-0.005, 5.581, 8.499], [-3.114, 7.467, 8.519], [0.005, 2.508, 8.536], [-3.119, 2.508, 8.538], [-6.214, 5.566, 8.552], [-3.134, 5.567, 8.582], [0.007, 4.979, 10.258], [-6.205, 8.091, 10.213], [-6.229, 9.972, 10.275], [-6.206, 4.985, 10.355], [-3.106, 8.07, 10.31], [-3.161, 3.086, 10.344], [0.032, 3.095, 10.363], [-3.167, 4.963, 10.399], [1.549, 5.641, 11.12], [-7.796, 5.608, 11.201], [-4.691, 7.553, 11.198], [-1.551, 5.497, 11.175], [-7.687, 7.534, 11.266], [-1.579, 2.569, 11.268], [-1.591, 7.42, 11.276], [-4.715, 5.624, 11.363], [-7.883, 5.013, 12.878], [-1.089, 4.908, 12.863], [1.307, 5.326, 12.893], [-4.851, 5.93, 13.208], [-6.261, 8.279, 13.24], [-3.519, 7.926, 13.511], [-1.826, 2.78, 13.756], [-4.147, 2.411, 13.707], [-6.901, 6.086, 14.618], [0.743, 3.585, 14.727], [-2.225, 5.521, 14.846], [-4.769, 4.361, 15.006], [-0.331, 0.646, 14.83], [0.175, 5.867, 15.583], [-6.224, 8.317, 15.812], [-3.071, 7.504, 15.939], [-2.975, 4.089, 16.646], [-6.004, 5.78, 16.766], [0.053, 2.375, 16.57], [-1.651, 5.964, 17.602], [-4.73, 7.624, 17.705], [1.398, 4.277, 17.509], [-5.152, 3.753, 17.759], [-8.334, 5.384, 17.512], [-2.122, 2.076, 17.588], [-3.858, 5.62, 18.688], [-7.076, 7.254, 18.579], [-0.805, 3.939, 18.58], [-3.884, 2.292, 19.484], [-7.0, 3.987, 19.522], [-0.792, 0.609, 19.368], [-2.085, 5.374, 20.424], [-5.233, 7.057, 20.461], [1.034, 3.726, 20.401], [-4.751, 4.286, 20.536], [-7.923, 5.967, 20.465], [-1.618, 2.608, 20.435], [-2.989, 7.394, 21.497], [-6.065, 9.065, 21.459], [0.166, 5.722, 21.405], [-2.971, 4.09, 22.316], [-6.112, 5.748, 22.331], [0.178, 2.384, 22.279], [-1.641, 6.01, 23.206], [-4.771, 7.557, 23.301], [1.421, 4.269, 23.219], [-5.236, 3.787, 23.352], [-8.364, 5.366, 23.376], [-2.041, 2.078, 23.191]]}}], "notes_on_the_results": {"notes": ["the search could add or remove atoms at the chemical potentials given, as if from a reservoir, and the interface energy includes what that gained; had the two crystals been their only source, with pure elements left over, the same cells would give 1.98 J/m², or less if those elements reacted in turn"]}, "run_times": ["structure search with the learned potential PET-MAD, 2 runs (203 to 207 atoms): 1,048 to 1,098 s each on 16 vCPUs (AMD EPYC, Intel Xeon).", "r²SCAN relaxation in our DFT code, 2 runs (203 to 207 atoms): 222 to 300 s each on 16 vCPUs (AMD EPYC).", "r²SCAN single point in our DFT code (203 atoms): 887 s on 16 vCPUs (AMD EPYC).", "r²SCAN single point in our DFT code (207 atoms): 225 s on 16 vCPUs (AMD EPYC)."]}